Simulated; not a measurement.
{"formula": "AgZnRhF6", "space_group": "P-31c", "property": "Seebeck coefficient against doping and temperature", "of": {"carriers": "electrons"}, "method": {"name": "Boltzmann equation at a constant relaxation time, on HSE06's bands with spin–orbit coupling, as our own script fitted them to its levels and r²SCAN's", "program": "The DFT code and BoltzTraP2 26.3.1", "known_error": "In our only tests with gaps over 1 eV in r²SCAN, on three oxides and TiCoSb, whose gaps reach 2.2 eV, it fell short of all 14 measured coefficients, typically by a third."}, "notes": ["BoltzTraP2 interpolated the bands from 58 k-points that symmetry leaves distinct, and misses further points near the edges by about 3 meV.", "Each mass is that of one parabolic band with as many electrons and the same conductivity or Seebeck coefficient.", "The values without an axis are for grains of all orientations side by side.", "While one sign of carrier conducts, the coefficient depends on how the relaxation time changes with energy, and not on its length. The second set of values has scattering in proportion to the density of states, which in doped crystals missed measurements by more, nearly always falling short, and sometimes had the wrong sign.", "Doping only moves the Fermi level in the static crystal's bands, which is crude at 10²¹ per cm³. Phonon drag and polarons are left out, and whether the crystal can be so doped or so heated isn't calculated.", "The remaining notes are on the crystal's structure and ground state.", "r²SCAN puts Cu's and Ag's filled d levels too high, so such a compound's gap is typically 1 to 2 eV too narrow, and can close."], "caution": "Some of these results are doubtful; see the notes after them.", "values": {"net_doping_per_cm3": [1e+18, 1e+19, 1e+20, 1e+21], "seebeck_coefficient_microvolt_per_K": {"300 K": [-779, -581, -383, -187], "600 K": [-835, -637, -438, -240], "900 K": [-859, -660, -462, -263]}, "seebeck_coefficient_with_scattering_by_density_of_states_microvolt_per_K": {"300 K": [-753, -554, -358, -176], "600 K": [-825, -627, -428, -232], "900 K": [-860, -665, -467, -269]}, "seebeck_coefficient_by_axis_microvolt_per_K": {"a": {"300 K": [-792, -593, -395, -201], "600 K": [-846, -648, -449, -251], "900 K": [-866, -668, -469, -269]}, "c": {"300 K": [-762, -564, -366, -167], "600 K": [-815, -617, -418, -220], "900 K": [-844, -646, -448, -249]}}, "conductivity_over_relaxation_time_1e18_per_ohm_m_s": {"300 K": [0.0048, 0.048, 0.47, 4.3], "600 K": [0.0034, 0.034, 0.33, 3.2], "900 K": [0.0026, 0.026, 0.26, 2.5]}, "conductivity_over_relaxation_time_by_axis_1e18_per_ohm_m_s": {"a": {"300 K": [0.0042, 0.041, 0.41, 3.8], "600 K": [0.0032, 0.032, 0.32, 3.1], "900 K": [0.0026, 0.026, 0.26, 2.5]}, "c": {"300 K": [0.0061, 0.061, 0.6, 5.3], "600 K": [0.0036, 0.036, 0.36, 3.3], "900 K": [0.0026, 0.026, 0.26, 2.4]}}, "fermi_level_above_the_conduction_band_bottom_eV": {"300 K": [-0.18, -0.12, -0.06, 0.0], "600 K": [-0.41, -0.29, -0.17, -0.05], "900 K": [-0.66, -0.48, -0.3, -0.12]}, "conductivity_mass_in_electron_masses": {"300 K": [5.9, 5.9, 5.9, 6.5], "600 K": [8.4, 8.4, 8.4, 8.9], "900 K": [11, 11, 11, 11]}, "seebeck_mass_in_electron_masses": {"300 K": [9.1, 9.1, 9.1, 8.6], "600 K": [7.0, 7.0, 7.0, 6.7], "900 K": [5.6, 5.6, 5.6, 5.4]}, "highest_power_factor_over_relaxation_time_1e10_W_per_m_K2_s": {"300 K": 15, "600 K": 18, "900 K": 17}, "doping_at_that_power_factor_per_cm3": {"300 K": 1e+21, "600 K": 1e+21, "900 K": 1e+21}, "seebeck_coefficient_at_that_power_factor_microvolt_per_K": {"300 K": -187, "600 K": -240, "900 K": -263}, "gap_of_these_bands_eV": 3.87}, "structure": {"cell": {"a": 5.325, "c": 10.291}, "sites": [["Ag", "2b", 0, 0, 0], ["Zn", "2c", "1/3", "2/3", 0.25], ["Rh", "2d", "2/3", "1/3", 0.25], ["F", "12i", 0.0075, 0.363, 0.6463]], "relaxed_in": "r²SCAN", "starting_structure": "a calculated one from the Alexandria database"}, "ground_state": {"method": "r²SCAN", "program": "dft", "energy_above_hull_meV_per_atom": 19, "magnetic_order": "none"}, "notes_on_the_results": {"notes": ["The electrons are so heavy that they may hop rather than move in bands, which the calculation assumes.", "The bands are r²SCAN's, corrected by a fit to HSE06's own levels at 50 k-points. Near the edges the fit misses a point that is left out of it by about 11 meV, on average.", "The bands have a gap of 3.87 eV, against a gap of 2.19 eV in r²SCAN with spin–orbit coupling.", "Within 0.3 eV of their bottom, the conduction bands have minima at a point near k = (0.43, −0.21, 0.36) (6 valleys), at L (3 valleys, 0.04 eV higher) and at M (3 valleys, 0.16 eV higher). Here k is in the reciprocal axes of the conventional cell. Near the valence band's top the fit misses one of HSE06's own levels by 27 meV. Valleys with a barrier of under 15 meV between them count as one.", "The highest power factor is sought among the dopings of 10¹⁷ to 10²¹ per cm³ that give the coefficient the carriers' own sign, and leave the Fermi level within 0.5 eV of the gap. At 300, 600 and 900 K it is still rising at one of those limits."]}, "run_times": {"this_property": ["r²SCAN+SOC single point with band energies, 3 runs (18 atoms, 48 k-points): from 9 s (bands at 8 k-points) to 31 s (bands at 70 k-points) on 16 vCPUs (AMD EPYC), summing to 58 s.", "Gaussian-process model of a hybrid's correction to the bands, 4 runs: 1 to 2 s each on 4 vCPUs (AMD EPYC), summing to 7 s.", "HSE06+SOC single point with band energies, 7 runs (18 atoms, 32 k-points, bands at 6 k-points, light settings): 94 s to 2.5 min each on 32 vCPUs (AMD EPYC), summing to 15 min.", "BoltzTraP2, band interpolation and Boltzmann transport (18 atoms, 18 bands, 58 irreducible k-points): 5 s on 4 vCPUs (AMD EPYC).", "BoltzTraP2, band interpolation and search for valleys (18 atoms, 18 bands, 58 irreducible k-points): 2 s on 4 vCPUs (AMD EPYC).", "Together these used 8.2 vCPU-hours."]}}